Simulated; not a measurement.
{"formula": "CsAg2AlF6", "space_group": "R-3", "property": "spin–orbit splittings at the band edges", "method": {"name": "r²SCAN with spin–orbit coupling", "program": "dft", "known_error": "In our tests on 11 semiconductors with no atom heavier than tellurium, r²SCAN's split-off energies were typically 5% under the measured ones (in Carrier and Wei, arXiv:cond-mat/0403409), while its gaps are usually too narrow, and its spin splittings have had only one test against measurement (Sakano et al., arXiv:1205.3005)."}, "notes": ["The bands, and so the gap, were made self-consistent with spin–orbit coupling, with no atom moved.", "The crystal has an inversion, which with time reversal keeps every level twofold, so no band's spins are split.", "The remaining notes are on the crystal's structure and ground state.", "r²SCAN puts Cu's and Ag's filled d levels too high, so such a compound's gap is typically 1 to 2 eV too narrow, and can close."], "structure": {"cell": {"a": 6.243, "c": 14.452}, "sites": [["Cs", "3a", 0, 0, 0], ["Ag", "6c", 0, 0, 0.2761], ["Al", "3b", 0, 0, 0.5], ["F", "18f", 0.0472, 0.2562, 0.4267]], "relaxed_in": "r²SCAN", "starting_structure": "a calculated one from the Alexandria database"}, "values": {"r²SCAN_gap_without_the_coupling_eV": 3.14, "r²SCAN_gap_with_the_coupling_eV": 3.03, "valence_top_at": "Γ", "conduction_bottom_at": "Γ", "valence_spin_splitting_meV": 0, "valence_spin_splitting_coefficient_α_eV_Å": 0, "conduction_spin_splitting_meV": 0, "conduction_spin_splitting_coefficient_α_eV_Å": 0}, "ground_state": {"method": "r²SCAN", "program": "dft", "energy_above_hull_meV_per_atom": 45, "magnetic_order": "none"}, "notes_on_the_results": {"notes": ["Without the coupling, neither edge is a threefold level that lies clear of the other bands, so no split-off energy is given."]}, "run_times": {"this_property": ["r²SCAN+SOC single point with band energies (10 atoms, 4×4×4 k-mesh, with a search for the band edges over many further k-points): 8 s on 16 vCPUs (Intel Xeon)."]}}